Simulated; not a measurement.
{"material": "amorphous SiO₂/largely crystalline HfO₂ with an oxide layer of 50% Ba and 50% Tl, at 10.9×10¹⁴ cations/cm²", "family": "thinner and thicker dipole layers between amorphous silica and largely crystalline hafnia", "design": {"dopant": "Tl", "codopant": "Ba", "share": 50, "cations": 12}, "added_cations_1e14_per_cm2": {"Ba": 5.44, "Tl": 5.44}, "method": "Learned potentials made this structure. NEP89 quenched the two films, and PET-MAD relaxed them, and then, with every mass set to 25 u, melted the middle of the stack at 5000 K, held it at 3200 K for 4.5 ps, cooled it to 1400 K in 9 ps and then to 100 K, and relaxed it. r²SCAN at 500 eV (PAW, Γ point, dipole correction) then relaxed it for up to 12 steps, towards 0.12 eV/Å. Atoms tagged 0 stayed where the potentials put them, and those tagged 2 moved as one body. The undoped stacks' and crystalline oxides' values were calculated beforehand in the DFT code, with the same PAW files. A threshold shift is the vacuum step of a blank, which is the same stack with a layer of HfO₂, less this stack's. The blank's layer has as many cations as this one. What HSE06 adds to the blank is taken from a blank with eight. No cell was tested for whether bonds still join the silica to the hafnia.", "check_against_measurements": "At this dose the method failed its check. With La, Al and Y, mean shifts from the blank were 0.37 V off, where predicting no shift gives 0.29, though the three came out in the measured order. From the stack with no layer, which wasn't the check's zero, they were 0.20 V off. The measured values were interpolated or scaled from other doses, and the other elements and quantities are unchecked at this one. No measured shift was compared for Ba. No measured shift was compared for Tl.", "limits": "There is no silicon channel, gate metal or fixed charge, and the layer was put at the interface by hand. The potentials have no explicit long-range electrostatics. PET-MAD's energies favour large dipoles more than r²SCAN's do, so it probably exaggerates differences between layers. The slab's free faces can set its gap. The melt's height is fixed by an assumed volume for each oxide, which the added thickness mostly repeats.", "note": "This is one small glass. Its step scatters from glass to glass by 0.6 to 1.2 V, depending on the layer, so only the mean of many is a prediction. A state's shares are as the DFT code divides it among the atoms, and another division would give other shares.", "zero_of_the_shifts": "The blank only adds HfO₂ to HfO₂, which should shift nothing, yet its vacuum step lies 0.41 ± 0.05 V from that of the stack with no layer, for an unknown cause. So the zero of these shifts is unsure by about that much, and those from the blank were mostly more negative than the measured ones.", "threshold_shift_of_all_cells_V": {"mean": -1.543, "standard_error": 0.081, "cells": 124, "mean_from_the_stack_with_no_layer": -1.138}, "r2SCAN": {"vacuum_step_hafnia_less_silica_eV": -0.913, "slab_gap_eV": 2.92, "highest_filled_state_shares": {"O": 0.56, "Si": 0.0, "Hf": 0.05, "Ba": 0.0, "Tl": 0.38}, "lowest_empty_state_shares": {"O": 0.29, "Si": 0.01, "Hf": 0.04, "Ba": 0.04, "Tl": 0.62}, "threshold_shift_V": -1.018, "largest_force_left_eV_per_angstrom": 0.084, "dopants": {"Ba": {"effective_coordination_number": 5.09, "oxygen_bond_angstrom": 2.669, "share_of_its_oxygens_on_Si": 0.62, "share_of_its_oxygens_on_Hf": 0.41}, "Tl": {"effective_coordination_number": 3.44, "oxygen_bond_angstrom": 2.572, "share_of_its_oxygens_on_Si": 0.27, "share_of_its_oxygens_on_Hf": 0.77}}, "Si_O_Si_bridges": 43, "oxygens_on_one_Si": 10, "O_O_bonds": 0}, "structure_from_the_learned_potentials": {"cell_angstrom": [10.5, 10.5, 31.0], "elements": "O O O Si O Si O Si O O O Si Si O Si O Si O O Si O O O Si Si O O O Si Si O Si O Si O Si O Si O Si O O Si O Si O O O O Si O O O O O O O O O O Si O Si O Si O O O O O Si O O O O O Hf O Hf Hf Hf Hf O O O O Hf O O Hf O O Hf O O Hf O O Hf O O O Hf O O O O Hf O Hf Hf O O O Hf O Hf O Hf O Hf O O Hf O O O O O O O O O O Hf Hf O Hf O Hf O O Hf O O Ba Ba Tl O O Ba Ba Tl Ba Tl O O O Tl O Tl Tl Ba O O", "tags": "000101100101110000010110110111000110101010011011010010101100001101010001111121112211212122222212221121112121221222111212111222212112112122122112111111111111111111111", "positions_angstrom": [[5.747, 2.725, 7.716], [1.735, 3.892, 5.747], [0.318, 4.396, 7.894], [6.292, 3.016, 9.196], [6.294, 5.914, 7.576], [4.487, 2.563, 11.441], [1.64, 4.184, 10.353], [0.259, 4.372, 6.266], [9.318, 0.576, 5.485], [8.804, 6.404, 12.531], [5.131, 6.697, 5.48], [0.326, 4.259, 14.523], [0.661, 5.028, 9.354], [10.478, 0.404, 13.29], [8.843, 1.992, 6.146], [10.344, 5.91, 5.863], [7.461, 5.685, 8.678], [9.013, 8.357, 6.125], [1.593, 8.544, 7.849], [6.687, 8.401, 14.695], [6.5, 4.325, 5.525], [5.612, 8.948, 9.993], [1.143, 3.832, 15.833], [5.953, 2.95, 6.127], [1.504, 7.941, 9.342], [8.102, 7.467, 14.987], [3.918, 0.04, 8.712], [9.856, 5.252, 10.301], [8.553, 5.52, 11.202], [4.305, 8.947, 9.093], [9.634, 3.344, 5.656], [9.035, 6.769, 6.327], [1.346, 0.962, 8.518], [1.725, 3.744, 11.899], [5.852, 2.695, 12.42], [6.416, 5.857, 5.946], [0.34, 8.441, 10.283], [2.049, 9.017, 6.367], [7.036, 1.953, 10.211], [10.226, 0.905, 8.549], [7.505, 6.336, 10.191], [4.352, 7.884, 7.819], [3.193, 3.701, 6.475], [1.507, 6.35, 9.098], [8.472, 6.085, 14.155], [0.735, 9.336, 5.509], [2.975, 8.423, 9.969], [3.33, 3.519, 12.176], [9.304, 1.963, 7.715], [7.33, 2.611, 11.698], [8.743, 6.346, 7.9], [9.842, 10.011, 7.822], [0.71, 2.468, 11.929], [4.4, 3.028, 5.562], [7.307, 5.045, 14.286], [3.531, 5.275, 6.956], [4.982, 3.419, 10.096], [9.884, 5.548, 14.816], [7.236, 1.981, 5.811], [2.794, 10.474, 6.474], [9.833, 9.723, 6.222], [7.792, 6.409, 5.372], [10.017, 1.86, 12.88], [8.433, 1.697, 12.425], [3.943, 6.858, 6.582], [9.816, 0.797, 10.076], [7.516, 4.09, 8.995], [1.265, 4.635, 13.195], [2.828, 7.73, 5.769], [3.059, 2.506, 7.597], [2.815, 0.906, 7.827], [5.308, 7.575, 15.138], [2.607, 0.629, 21.386], [1.537, 5.703, 20.815], [7.502, 1.461, 19.164], [2.221, 8.341, 21.987], [0.532, 5.646, 25.198], [2.133, 1.558, 17.694], [1.911, 6.038, 18.701], [9.404, 0.677, 18.977], [2.283, 8.31, 24.093], [7.531, 5.647, 25.198], [9.212, 3.12, 22.036], [9.275, 8.429, 21.987], [7.532, 6.899, 23.614], [6.156, 3.45, 21.988], [9.281, 8.31, 24.096], [7.32, 8.857, 19.724], [7.53, 4.175, 23.81], [5.778, 3.059, 24.1], [0.53, 9.425, 23.81], [9.28, 4.499, 25.625], [7.533, 0.394, 25.204], [7.529, 1.648, 23.622], [5.737, 8.55, 21.98], [0.531, 0.393, 25.204], [5.786, 9.747, 25.625], [2.281, 4.497, 25.627], [0.092, 4.222, 20.757], [2.539, 4.156, 18.385], [7.534, 9.428, 23.807], [4.306, 9.362, 19.874], [7.609, 9.508, 21.523], [9.502, 9.716, 17.691], [5.776, 1.691, 25.576], [9.651, 1.984, 17.381], [2.279, 6.939, 25.565], [0.872, 3.049, 17.734], [5.781, 6.942, 25.568], [4.03, 5.646, 25.196], [0.549, 7.462, 21.349], [4.028, 4.173, 23.808], [9.279, 9.745, 25.628], [9.283, 1.689, 25.576], [5.518, 7.703, 19.763], [3.895, 6.63, 19.055], [4.273, 10.136, 21.681], [2.278, 1.687, 25.578], [4.441, 6.722, 16.838], [5.778, 4.501, 25.622], [0.736, 1.236, 21.48], [1.62, 3.104, 21.725], [6.066, 7.415, 17.863], [2.279, 3.056, 24.103], [0.531, 6.898, 23.612], [4.031, 6.899, 23.612], [2.284, 9.744, 25.623], [8.849, 0.609, 21.248], [9.284, 6.94, 25.57], [6.057, 0.585, 21.474], [0.406, 10.31, 20.079], [0.531, 1.646, 23.62], [0.13, 2.34, 19.776], [6.744, 8.633, 13.092], [9.279, 3.058, 24.101], [7.617, 5.096, 21.707], [4.028, 1.647, 23.62], [5.784, 8.31, 24.093], [6.45, 6.252, 20.735], [4.033, 0.394, 25.203], [4.036, 9.426, 23.809], [9.494, 5.823, 21.436], [7.467, 2.151, 21.108], [0.531, 4.173, 23.81], [7.897, 4.117, 11.641], [8.225, 9.267, 10.688], [5.058, 5.339, 13.603], [4.585, 9.173, 12.324], [4.558, 4.991, 16.085], [6.861, 9.72, 15.591], [8.753, 7.336, 17.972], [1.599, 10.489, 11.266], [3.785, 2.578, 19.707], [9.131, 0.265, 15.459], [3.918, 5.33, 21.543], [3.938, 1.112, 11.334], [0.085, 4.824, 18.718], [9.911, 2.958, 14.093], [5.853, 0.015, 17.702], [0.621, 7.569, 19.338], [7.548, 3.574, 17.727], [3.762, 2.704, 16.046], [2.088, 9.583, 18.394], [7.964, 3.953, 20.104], [2.451, 7.07, 17.007]]}, "structure_after_r2SCAN": {"cell_angstrom": [10.5, 10.5, 31.0], "elements": "O O O Si O Si O Si O O O Si Si O Si O Si O O Si O O O Si Si O O O Si Si O Si O Si O Si O Si O Si O O Si O Si O O O O Si O O O O O O O O O O Si O Si O Si O O O O O Si O O O O O Hf O Hf Hf Hf Hf O O O O Hf O O Hf O O Hf O O Hf O O Hf O O O Hf O O O O Hf O Hf Hf O O O Hf O Hf O Hf O Hf O O Hf O O O O O O O O O O Hf Hf O Hf O Hf O O Hf O O Ba Ba Tl O O Ba Ba Tl Ba Tl O O O Tl O Tl Tl Ba O O", "tags": "000101100101110000010110110111000110101010011011010010101100001101010001111121112211212122222212221121112121221222111212111222212112112122122112111111111111111111111", "positions_angstrom": [[5.747, 2.725, 7.716], [1.735, 3.892, 5.747], [0.318, 4.396, 7.894], [6.32, 2.992, 9.195], [6.294, 5.914, 7.576], [4.558, 2.51, 11.466], [1.742, 4.192, 10.271], [0.259, 4.372, 6.266], [9.318, 0.576, 5.485], [8.863, 6.465, 12.469], [5.131, 6.697, 5.48], [0.501, 4.405, 14.425], [0.695, 5.027, 9.339], [10.578, 0.518, 13.345], [8.843, 1.992, 6.146], [10.344, 5.91, 5.863], [7.461, 5.685, 8.678], [9.013, 8.357, 6.125], [1.593, 8.544, 7.849], [6.865, 8.511, 14.69], [6.5, 4.325, 5.525], [5.613, 8.932, 9.992], [1.404, 4.031, 15.688], [5.953, 2.95, 6.127], [1.501, 7.952, 9.344], [8.257, 7.552, 14.887], [3.918, 0.04, 8.712], [9.899, 5.217, 10.302], [8.592, 5.544, 11.177], [4.303, 8.944, 9.1], [9.634, 3.344, 5.656], [9.035, 6.769, 6.327], [1.346, 0.962, 8.518], [1.827, 3.777, 11.824], [5.931, 2.662, 12.424], [6.416, 5.857, 5.946], [0.339, 8.456, 10.281], [2.049, 9.017, 6.367], [7.108, 1.954, 10.208], [10.226, 0.905, 8.549], [7.531, 6.349, 10.177], [4.352, 7.884, 7.819], [3.193, 3.701, 6.475], [1.498, 6.37, 9.072], [8.608, 6.151, 14.108], [0.735, 9.336, 5.509], [2.974, 8.42, 9.969], [3.406, 3.495, 12.15], [9.304, 1.963, 7.715], [7.403, 2.635, 11.689], [8.743, 6.346, 7.9], [9.842, 10.011, 7.822], [0.808, 2.508, 11.869], [4.4, 3.028, 5.562], [7.486, 5.071, 14.272], [3.531, 5.275, 6.956], [5.01, 3.349, 10.101], [10.062, 5.69, 14.726], [7.236, 1.981, 5.811], [2.794, 10.474, 6.474], [9.833, 9.723, 6.222], [7.792, 6.409, 5.372], [10.134, 1.959, 12.872], [8.544, 1.792, 12.44], [3.943, 6.858, 6.582], [9.836, 0.807, 10.08], [7.516, 4.09, 8.995], [1.37, 4.747, 13.049], [2.828, 7.73, 5.769], [3.059, 2.506, 7.597], [2.815, 0.906, 7.827], [5.515, 7.604, 15.037], [3.037, 0.891, 21.189], [1.863, 5.924, 20.715], [7.861, 1.678, 19.016], [2.6, 8.581, 21.841], [0.913, 5.836, 25.058], [2.514, 1.792, 17.445], [2.214, 6.253, 18.613], [9.784, 0.902, 18.858], [2.664, 8.5, 23.953], [7.911, 5.837, 25.058], [9.596, 3.296, 21.9], [9.64, 8.642, 21.848], [7.913, 7.089, 23.474], [6.527, 3.641, 21.86], [9.662, 8.5, 23.956], [7.66, 9.04, 19.573], [7.91, 4.365, 23.67], [6.159, 3.249, 23.96], [0.911, 9.615, 23.67], [9.66, 4.689, 25.485], [7.913, 0.584, 25.064], [7.91, 1.838, 23.482], [6.108, 8.735, 21.837], [0.912, 0.583, 25.064], [6.166, 9.937, 25.486], [2.662, 4.687, 25.488], [0.428, 4.434, 20.627], [2.82, 4.348, 18.374], [7.914, 9.618, 23.667], [4.691, 9.551, 19.701], [7.964, 9.69, 21.38], [9.901, 9.972, 17.534], [6.157, 1.881, 25.436], [9.991, 2.228, 17.273], [2.66, 7.129, 25.426], [1.214, 3.275, 17.612], [6.162, 7.132, 25.428], [4.41, 5.836, 25.056], [0.909, 7.683, 21.23], [4.408, 4.363, 23.668], [9.66, 9.935, 25.488], [9.663, 1.879, 25.436], [5.877, 7.85, 19.634], [4.206, 6.819, 18.982], [4.626, 10.302, 21.533], [2.659, 1.877, 25.439], [4.759, 6.772, 16.791], [6.159, 4.691, 25.482], [1.163, 1.459, 21.336], [1.987, 3.326, 21.594], [6.428, 7.419, 17.774], [2.66, 3.246, 23.963], [0.911, 7.088, 23.473], [4.412, 7.089, 23.473], [2.664, 9.934, 25.483], [9.194, 0.79, 21.071], [9.664, 7.13, 25.43], [6.417, 0.765, 21.327], [0.813, 10.547, 19.931], [0.912, 1.836, 23.481], [0.529, 2.552, 19.627], [6.897, 8.936, 13.118], [9.66, 3.248, 23.962], [7.977, 5.298, 21.608], [4.409, 1.838, 23.481], [6.164, 8.5, 23.954], [6.755, 6.414, 20.666], [4.414, 0.584, 25.064], [4.416, 9.616, 23.67], [9.84, 6.035, 21.321], [7.825, 2.34, 20.979], [0.912, 4.363, 23.671], [7.888, 4.167, 11.624], [8.233, 9.301, 10.759], [5.198, 5.282, 13.635], [4.671, 9.17, 12.358], [4.81, 5.012, 16.1], [7.034, 9.72, 15.725], [9.095, 7.596, 17.782], [1.624, 10.473, 11.299], [4.227, 2.814, 19.47], [9.089, 0.608, 15.445], [4.263, 5.396, 21.367], [4.015, 1.051, 11.4], [0.386, 5.053, 18.574], [10.066, 3.103, 14.044], [6.108, 0.359, 17.818], [0.962, 7.805, 19.223], [7.961, 3.885, 17.635], [3.918, 2.647, 15.701], [2.422, 9.782, 18.184], [8.356, 4.158, 20.001], [2.778, 7.225, 16.908]]}, "run_times": ["melt and quench of 2 cells with the learned potential PET-MAD, 64 runs (165 atoms): 3,746 to 5,618 s each on 4 vCPUs (AMD EPYC).", "r²SCAN relaxation, 124 runs (165 atoms): 135 to 843 s each on 16 vCPUs (AMD EPYC, Intel Xeon).", "HSE06 single point, 4 runs (165 atoms): 507 to 550 s each on 16 vCPUs (AMD EPYC)."]}